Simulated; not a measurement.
{"formula": "HoNiSn", "space_group": "P-62m", "property": "relaxed structure and formation energy", "method": {"name": "r²SCAN", "program": "our DFT code", "known_error": "On compounds of trivalent lanthanides with 4f in the core in our tests, it missed measured volumes by 1.5% and five formation enthalpies by 0.1 eV per atom on average. Its competing phases and elements may have used one too. Put on one zero, their energies agreed within 0.13 meV per atom in nine of ten, but about one magnetic run in fifty ended in another state."}, "notes": ["A learned potential took the relaxation's first steps, and DFT finished it. No distortion of lower symmetry was looked for, except any that an order of spins or orbitals brings, so the crystal may be unstable against one.", "The values with spin–orbit coupling rest on a further run, with no atom moved. All the others leave it out. The coupling's change in the states at the Fermi level is from a coarse mesh of k-points, which in our tests left it up to 0.06 per eV per atom off.", "The hull is built from a list of measured and predicted phases of these elements, in the same method. Most of those were relaxed by a learned potential and then loosely by DFT, which in a few left the potential's cell as it was.", "The states at the Fermi level are averaged over about 0.1 eV.", "A label such as Ni1 counts that element's sites, in the structure's order.", "A real form can lie above another if it is made at high pressure or temperature. DFT can also misrank two forms, as r²SCAN puts rutile above anatase, and hcp Co above bcc.", "Ho is calculated as trivalent, with its 4f electrons held in the core, so their moment and levels are left out. Its PAW file is pslibrary's, regenerated with an added f projector that was set by agreement with VASP.", "Holding 4f in the core leaves false steps in formation energy from one lanthanide to the next. The energy above the hull mostly cancels these steps. r²SCAN puts grey tin, the reference for Sn, about 0.1 eV per atom too far below white tin, the metal (against the real difference in Mehl et al., arXiv:2010.07168). So a metal's formation energy can be about 0.1 eV too high for each Sn atom, as our fit to measured intermetallics also finds, with a wide scatter. That changes its energy above the hull only where elemental Sn is a competing phase. A frozen 4f shell overstates the lanthanides' contraction. In our r²SCAN tests against measured cells, insulators' volumes were typically 2% too large with Pr or Nd and 1 to 2% too small with Dy to Tm, against 0.5% too large with Y, La or Lu.", "Its values with spin–orbit coupling are our DFT code's without it, plus the changes that VASP finds in r²SCAN, since our DFT code can't add it with our PAW files that hold 4f electrons in the core."], "values": {"formation_energy_eV_per_atom": -0.705, "energy_above_hull_meV_per_atom": 9, "band_gap_eV": 0.0, "states_at_fermi_level_per_eV_per_atom": 0.35, "unenhanced_sommerfeld_coefficient_mJ_per_K2_per_mol_of_atoms": 0.82, "density_g_per_cm3": 9.74, "volume_Å3_per_atom": 19.45, "magnetic_order_without_4f_moments": "none", "formation_energy_with_spin_orbit_eV_per_atom": -0.703, "band_gap_with_spin_orbit_eV": 0.0, "states_at_fermi_level_with_spin_orbit_per_eV_per_atom": 0.35, "dimensions_of_bonding": 3, "is_polar": false, "nearest_neighbours_Å": {"Ni–Sn": 2.68, "Ho–Ni": 2.92}, "neighbours": {"Ho": "5 Ni (4 at 2.92 and 1 at 2.94 Å) and 6 Sn (2 at 3.10 and 4 at 3.23 Å)", "Ni1": "6 Sn at 2.68 Å and 3 Ho at 2.94 Å", "Ni2": "3 Sn at 2.72 Å and 6 Ho at 2.92 Å", "Sn": "4 Ni (2 at 2.68 and 2 at 2.72 Å), 6 Ho (2 at 3.10 and 4 at 3.23 Å) and 2 Sn at 3.20 Å"}, "shortest_distances_of_other_pairs_Å": {"Ho–Ho": 3.78, "Ni–Ni": 3.9}, "lowest_mixture_of_other_formulas": [{"formula": "Ho3Ni2Sn3", "space_group": "Cmcm", "share_of_atoms": 0.667, "formation_energy_eV_per_atom": -0.737, "structure_is_from": "Alexandria"}, {"formula": "HoNi2Sn", "space_group": "P6_3/mmc", "share_of_atoms": 0.333, "formation_energy_eV_per_atom": -0.539, "structure_is_from": "Alexandria"}], "energy_above_that_mixture_meV_per_atom": -34}, "structure": {"cell": {"a": 7.202, "c": 3.897}, "sites": [["Ho", "3f", 0.4083, 0, 0], ["Ni", "1a", 0, 0, 0], ["Ni", "2d", "1/3", "2/3", 0.5], ["Sn", "3g", 0.7436, 0, 0.5]], "relaxed_in": "r²SCAN", "before_relaxation": {"source": "a calculated one from the Materials Project", "space_group": "P-62m", "cell": {"a": 7.217, "c": 3.891}, "sites": [["Ho", "3f", 0.4074, 0, 0], ["Ni", "1a", 0, 0, 0], ["Ni", "2d", "1/3", "2/3", 0.5], ["Sn", "3g", 0.743, 0, 0.5]]}}, "notes_on_the_results": {"notes": ["The formation energy is relative to hcp Ho (taken without spin, though weak 5d moments would lower it by about 20 meV per atom), ferromagnetic fcc Ni and grey Sn.", "The crystal lies 9 meV per atom above another structure of this formula, one from the Materials Project in space group Pnma. That structure has a formation energy of −0.715 eV per atom and 19.8 Å³ per atom, and is listed with 12 atoms in its primitive cell. On its own mesh of k-points, that structure's gap is zero in r²SCAN. The Materials Project or the COD lists a sample in that space group.", "The relaxed crystal is itself among the listed phases, one from the Materials Project, and the Materials Project or the COD lists a sample in its space group.", "No lower state came from starting with parallel or opposed spins."]}, "run_times": {"relaxation_and_ground_state": ["The learned potential PET-OMat, first guess at the structure, which DFT may not use (9 atoms): 9 s on 4 vCPUs (Intel Xeon).", "Our DFT code, r²SCAN single point, 10 runs (9 atoms): from 14 s (225 k-points, light settings) to 41 s (96 k-points, spin-polarised) on 4 vCPUs (AMD EPYC), summing to 4.1 min.", "Our DFT code, r²SCAN single point, 3 runs (18 atoms, spin-polarised, light settings): from 20 s (5×5×5 k-mesh) to 35 s (162 k-points) on 16 vCPUs (AMD EPYC), summing to 80 s.", "Our DFT code, r²SCAN relaxation (9 atoms, 250 k-points, 6 steps): 40 s on 4 vCPUs (AMD EPYC).", "Our DFT code, r²SCAN relaxation (9 atoms, 637 k-points, 4 steps): 23 s on 16 vCPUs (AMD EPYC).", "Our DFT code, r²SCAN single point with band energies (9 atoms, 360 k-points, bands at 128 k-points): 19 s on 16 vCPUs (AMD EPYC)."]}}